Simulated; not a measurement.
{"what": "The least recoil energy that knocks Si(NH₂) off a surface, as in sputtering and in the ion step of plasma atomic layer etching", "surface": "a rearranged form of amorphous Si₃N₄ with NH₂ and NH", "kick": "It's given to the group Si(NH₂), led by its Si, along the outward normal. All its atoms get the same velocity, whereas a real collision usually hits one. Of a recoil of the Si alone, only 64% would be the motion of the group as a whole, so its threshold could be quite different.", "series": "Other records change the material, its ending, the modifier, its coverage, the kicked atoms or the angle.", "method": "Born–Oppenheimer molecular dynamics in plane-wave PAW DFT, with r²SCAN in VASP, a cutoff of 400 eV and no dipole correction. It has Γ alone, Gaussian smearing of 0.08 eV, whose free energy it follows, and the PAW files H, N and Si.", "search": "The kicked atoms are given one common velocity, and the rest start still, at 0 K. Velocity Verlet moves them on VASP's forces, with no thermostat and a time step that keeps each move under about 0.1 Å. As bonds stretch, the electrons are solved again from spin-polarised starts, and a lower state is taken. A trial near the threshold then goes back to about where that state became the lower. The energy that it still gains is added to the outward motion of the kicked atoms and their ligands. A trial ends once the leading atom has turned back, or has come clear, with whatever it carries, by 2.5 Å more than the covalent radii's sum and at least 4 Å, or by 0.8 Å less once it's over the whole slab and pulled by under 0.2 eV/Å. One that does neither in 1.6 ps or 700 steps, or that nears the slab's next image, counts as not leaving. One that is clear counts as leaving if it has energy to spare. That is its kinetic energy along the normal, less the binding that remains and the numerical drift of the total energy, of which a hot molecule, or one with atoms that weren't kicked, is charged only its rise's share. The binding comes from the slab and the fragment calculated apart, each neutral and as it stands. Kicks are tried until one that takes it off and one that doesn't lie within 6%. That assumes that a stronger kick never does less, which can fail where the atom runs into others or can take them with it. Where that seemed likely, a weaker kick was tried too.", "limits": "This is one site and one direction, and counts only the first flight. What leaves is taken to be neutral, and the electrons stay in their lowest state that was found. Their total spin is free to change, which a real flight may be too quick for, and would then cost more. There are no vibrations, which would spread the threshold, and no spin–orbit coupling, which would lower it for a heavy open-shell atom. It isn't the ion energy at which sputtering begins, since an ion passes on only part of its energy, and that has to be turned outwards.", "check_against_measurements": "Three thresholds in r²SCAN were checked against electron-beam damage. A threshold's largest part is the energy to free an atom, which was checked by 24 elements' cohesive energies, without zero-point or spin–orbit terms. In r²SCAN those are a mean of 0.36 eV (6%) off, and the differences between elements 0.51 eV (25%), of which 94% have the right sign. The three thresholds meet the marks that were set beforehand, and those differences miss theirs, of 20%. Neither check has a surface of this sort, so it's unchecked.", "slab": "H₂₈N₄₆Si₃₁, over 116 Å². The slab was cut from a glass that learned NEP potentials quenched from the melt, and that r²SCAN+rVV10 relaxed to zero stress. Its lower part is held, and the cut bonds there are capped with H. The learned PET-MAD-S 1.6 annealed both the glass and the slab's top, and r²SCAN+rVV10 then chose among several forms. This is one patch of 1.2 nm² of one glass, whose sites differ from each other and from other patches'. Its top has tetrahedra that share an edge, which may be unusually reactive. All that, and any count in its name, describes the surface as it was first made. A further search with nothing added, on learned potentials and then in DFT, found a rearranged form, which is the start here. Its energy against the first, in eV a cell, is -0.89 in r²SCAN+rVV10, -1.07 in RPBE and -0.80 in rev-vdW-DF2. Back bonds broken: 3 Si–N. New ones: 2 Si–N. It has 2 more NH and 1 fewer NH₂. Pairs of tetrahedra that share an edge, which may be unusually reactive: 6, against 5 at first. A real surface needn't have this form. Its lattice is r²SCAN+rVV10's, from our DFT code. Its free atoms were relaxed in r²SCAN in VASP, to a largest force of 0.04 eV/Å.", "threshold_in_r²SCAN": {"eV": 14.8, "between_eV": [14.39, 15.18], "found": "as the middle of those two kicks, to within 2.7%", "the_Si_leaves_just_above_it_as": "Si(NH)(NH₂)"}, "the_kicked_atoms": {"about": "In r²SCAN, before the kick. Bonds are judged by distance, up to 1.25 times the covalent radii's sum, but none is counted between a compound's cations, and only one for an H on a non-metal. Bader's charges scatter by about 0.1 e between like atoms.", "kicked_mass_Da": 44.1, "depth_of_the_Si_under_the_highest_atom_Å": 2.25, "bonds_to_the_rest_Å": {"Si–N": [1.71, 1.73, 1.76]}, "bonds_within_the_group_Å": {"Si–N": [1.69], "H–N": [1.01], "N–H": [1.01]}, "Bader_charges_e": {"the_kicked_Si": 3.06, "the_whole_group": 2.31, "mean_of_the_atoms_that_hold_it": {"N": -2.09}}, "the_slab's_gap_on_these_k_points_eV": 4.21}, "frozen_removal_energy": {"about": "The energy to take the kicked atoms far away with every atom frozen, theirs and the slab's, as single points on the r²SCAN structure. The slab and the free atoms are each neutral, and each the lowest that a few starting spins led to. The other methods start from r²SCAN's electronic states, and only rVV10 has long-range dispersion. Nothing relaxes, so it's more than a desorption energy.", "eV": {"r²SCAN": 12.22, "r²SCAN+rVV10": 12.45, "PBEsol": 12.49, "RPBE": 11.15, "HSE06": 12.44}, "the_methods": "agree that it costs energy", "spread_eV": 1.34, "spread_%_of_r²SCAN's": 11.0, "moments_in_r²SCAN_μB": {"free Si(NH₂)": 1, "the slab that is left": 3.0}}, "trials_in_r²SCAN": [{"kick_eV": 14.39, "outcome": "the Si turned back", "after_fs": 117, "steps_calculated": 99, "highest_rise_of_the_group's_centre_Å": 2.49, "gained_by_changes_of_spin_state_eV": 0.01, "drift_of_the_total_energy_%_of_the_kick": 1.8}, {"kick_eV": 15.18, "outcome": "Si(NH)(NH₂) leaves", "after_fs": 191, "steps_calculated": 153, "highest_rise_of_the_group's_centre_Å": 4.05, "kinetic_energy_along_the_normal_eV": 0.36, "binding_that_remains_eV": 0.01, "spare_eV": 0.25, "gained_by_changes_of_spin_state_eV": 0.03, "drift_of_the_total_energy_%_of_the_kick": 2.4}, {"kick_eV": 16.01, "outcome": "Si(NH)(NH₂) leaves", "after_fs": 156, "steps_calculated": 137, "highest_rise_of_the_group's_centre_Å": 4.66, "kinetic_energy_along_the_normal_eV": 1.19, "binding_that_remains_eV": 0.01, "spare_eV": 1.07, "gained_by_changes_of_spin_state_eV": 0.02, "drift_of_the_total_energy_%_of_the_kick": 1.8}, {"kick_eV": 17.41, "outcome": "Si(NH)(NH₂) leaves", "after_fs": 89, "steps_calculated": 81, "highest_rise_of_the_group's_centre_Å": 3.75, "kinetic_energy_along_the_normal_eV": 2.64, "binding_that_remains_eV": 0.07, "spare_eV": 2.46, "gained_by_changes_of_spin_state_eV": 0.01, "drift_of_the_total_energy_%_of_the_kick": 1.2}], "the_slowest_flight_that_left": {"about": "In r²SCAN, after the kick of 15.18 eV. The rise, the kinetic energy and the pull are along the normal, for the centre of mass of the kicked atoms with any ligands that hung on them, less any that have broken away. Their moment is that within the PAW spheres, which hold only part of it.", "columns": ["fs", "rise_Å", "kinetic_energy_eV", "the_cell's_potential_energy_eV", "pull_back_eV_per_Å", "moment_μB"], "rows": [[6.63, 0.52, 12.45, 2.58, 8.65, 0.0], [14.79, 1.06, 7.36, 6.71, 9.73, 0.0], [24.56, 1.51, 3.28, 9.64, 7.07, 0.23], [43.01, 2.02, 1.05, 11.04, 0.87, 0.45], [70.24, 2.52, 0.59, 11.38, -0.82, 0.38], [97.23, 3.02, 0.58, 11.94, 2.5, 0.36], [132.42, 3.51, 0.25, 11.16, 3.51, 0.34], [186.79, 4.01, 0.32, 11.58, 0.66, 0.13]], "hardest_pull_eV_per_Å": 9.87, "at_a_rise_of_Å": 0.98, "as_Si(NH)(NH₂)_comes_clear": {"angle_from_the_normal_deg": 59, "kinetic_energy_of_its_sideways_motion_eV": 1.01, "kinetic_energy_of_its_rotation_and_vibration_eV": 0.67, "kinetic_energy_of_the_slab_eV": 1.93, "largest_move_of_an_atom_of_the_slab_Å": 1.66}}, "tests_of_the_method": {"The frozen removal energy in r²SCAN on a shifted 2×2 mesh": {"eV": 12.22, "difference_eV": 0.0, "difference_%": 0.0}}, "structure": {"about": "In Å, with atoms counted from 0.", "cell": [[10.728, 0.0, 0.0], [0.593, 10.854, 0.0], [0.0, 0.0, 24.2]], "symbols": ["Si", "N", "Si", "N", "N", "N", "N", "Si", "N", "Si", "Si", "N", "N", "Si", "N", "Si", "N", "Si", "Si", "Si", "N", "N", "Si", "N", "N", "N", "H", "H", "H", "H", "H", "H", "H", "H", "H", "H", "H", "H", "H", "N", "Si", "Si", "N", "Si", "N", "Si", "N", "N", "Si", "N", "N", "N", "Si", "Si", "Si", "N", "Si", "Si", "N", "N", "Si", "Si", "N", "N", "N", "Si", "Si", "Si", "Si", "Si", "Si", "N", "N", "Si", "Si", "H", "N", "N", "H", "N", "N", "N", "H", "N", "N", "H", "H", "N", "N", "N", "N", "H", "H", "H", "N", "H", "N", "H", "H", "N", "H", "H", "H", "N", "H"], "positions": [[1.007, 4.578, 2.898], [3.734, 6.919, 3.282], [5.192, 1.868, 3.478], [8.811, 6.255, 3.483], [3.711, 2.662, 3.536], [5.474, 0.144, 3.553], [0.959, 6.191, 3.706], [7.428, 7.49, 3.714], [8.138, 0.096, 3.828], [2.231, 7.385, 3.867], [4.791, 5.75, 3.882], [10.335, 8.554, 4.019], [1.193, 3.546, 4.276], [10.277, 6.88, 4.401], [3.258, 10.443, 4.433], [10.619, 2.415, 4.501], [6.178, 6.616, 4.522], [6.696, 0.455, 4.708], [2.89, 3.427, 4.774], [9.291, 9.658, 4.783], [6.376, 2.136, 4.84], [7.897, 8.588, 4.904], [8.696, 4.95, 4.914], [9.094, 3.269, 4.985], [3.942, 4.813, 5.137], [2.371, 7.853, 5.543], [3.997, 7.335, 2.398], [3.483, 2.948, 2.589], [6.258, 10.457, 2.727], [11.187, 8.916, 3.608], [8.732, 0.884, 3.606], [2.967, 10.382, 3.474], [10.494, 4.26, 2.169], [2.188, 4.547, 2.0], [5.754, 2.33, 2.18], [6.981, 8.052, 2.418], [1.956, 8.568, 3.009], [5.228, 4.858, 2.786], [10.335, 1.802, 3.178], [0.493, 1.092, 5.571], [2.215, 0.778, 5.622], [3.504, 9.251, 5.629], [9.788, 5.966, 5.792], [7.538, 2.982, 5.803], [7.297, 4.707, 5.953], [6.706, 8.972, 6.103], [5.033, 8.66, 6.019], [3.032, 2.253, 6.01], [6.467, 6.21, 6.227], [9.614, 10.423, 6.39], [7.033, 10.669, 6.314], [3.309, 10.511, 6.818], [3.977, 5.043, 6.846], [10.539, 0.147, 6.947], [1.996, 7.008, 7.103], [7.084, 7.634, 7.166], [8.36, 11.202, 7.302], [9.997, 5.686, 7.455], [8.069, 2.096, 7.212], [0.952, 9.577, 7.723], [3.589, 2.42, 7.655], [4.739, 7.926, 7.623], [10.52, 4.056, 7.784], [4.656, 3.706, 7.611], [3.071, 7.946, 8.132], [10.754, 8.4, 8.557], [4.19, 10.63, 8.31], [9.486, 2.667, 8.188], [7.717, -1.335, 9.956], [1.424, 4.214, 8.401], [7.937, 7.424, 8.644], [5.138, 9.246, 8.684], [7.38, 0.048, 8.976], [2.162, 9.263, 8.918], [1.245, 1.349, 9.322], [5.237, 3.879, 8.422], [10.523, 1.275, 8.295], [8.652, 5.896, 8.523], [8.399, 5.063, 9.06], [2.264, -0.091, 9.405], [11.138, 6.932, 7.779], [8.765, 3.161, 9.679], [8.965, -0.053, 11.469], [2.185, 2.669, 8.627], [11.74, 8.589, 9.983], [2.107, 4.817, 10.577], [6.824, 0.809, 9.362], [0.769, 1.661, 10.942], [8.26, -0.784, 11.457], [9.155, 8.61, 8.78], [1.252, 4.8, 10.027], [11.935, 7.863, 10.658], [9.42, 3.526, 10.366], [8.413, -1.447, 12.205], [7.253, 8.12, 10.086], [6.306, 8.076, 10.435], [4.532, 1.17, 8.319], [5.309, 1.018, 7.668], [8.157, 2.487, 10.132], [2.352, 5.285, 7.315], [5.505, -1.333, 8.851], [1.341, 1.183, 11.629], [0.687, 2.643, 11.193], [5.06, 6.26, 7.248], [0.783, 5.695, 10.124]], "held_atoms": [0, 1, 2, 3, 4, 5, 6, 7, 8, 9, 10, 11, 12, 13, 14, 15, 16, 17, 18, 19, 20, 21, 22, 23, 24, 25, 26, 27, 28, 29, 30, 31, 32, 33, 34, 35, 36, 37, 38], "kicked_atoms": [68, 82, 88, 93], "direction_of_the_kick": [0, 0, 1], "moves_of_over_0.2_Å_by_the_end_of_the_trial_at_15.18_eV": {"Si 45": [-0.14, -0.01, -0.16], "N 55": [-0.13, -0.08, -0.19], "Si 65": [-0.26, 0.1, -0.13], "Si 68": [-0.5, -2.69, 4.16], "Si 70": [0.18, -0.1, -0.55], "N 72": [0.47, -0.07, -0.09], "H 75": [-0.18, 0.14, 0.1], "N 77": [-0.03, -0.11, -0.17], "H 78": [-0.17, -0.1, -0.24], "H 82": [-3.15, -3.91, 4.84], "N 83": [0.16, 0.06, 0.14], "N 84": [-0.29, 0.11, -0.13], "H 86": [0.2, -0.73, 0.09], "N 87": [0.02, 0.39, -0.06], "N 88": [-2.28, -3.14, 3.85], "N 89": [-0.28, -0.02, -0.1], "N 90": [0.16, 0.22, 0.01], "H 91": [-0.61, 0.39, 0.08], "H 92": [-0.08, 0.34, -0.14], "H 93": [-3.4, -2.33, 2.81], "N 94": [-0.49, -1.5, 2.7], "H 95": [-0.17, -1.88, 1.68], "H 97": [-0.03, -0.22, -0.03], "H 100": [-0.4, -0.29, 0.6], "H 101": [-1.48, 0.64, -0.41], "H 102": [0.31, 0.39, -0.15], "H 104": [0.39, 0.31, -0.13]}}, "run_times": ["r²SCAN relaxation in VASP (105 atoms): 260 s on 32 vCPUs (AMD EPYC).", "single point in VASP (r²SCAN), 7 runs (99 to 105 atoms): 41 to 333 s each on 32 vCPUs (AMD EPYC).", "single points of a free atom or molecule in VASP, in several spin states (r²SCAN), 4 runs (4 to 6 atoms): 39 to 86 s each on 16 vCPUs (AMD EPYC, Intel Xeon).", "a leg of a r²SCAN trajectory in VASP, 7 runs (105 atoms): 244 to 4,540 s each on 32 vCPUs (AMD EPYC, Intel Xeon).", "single points in VASP (r²SCAN, r²SCAN+rVV10, PBEsol, RPBE), 2 runs (101 to 105 atoms): 89 to 2,514 s each on 32 vCPUs (AMD EPYC, Intel Xeon).", "single points of a free atom or molecule in VASP, in several spin states (r²SCAN, r²SCAN+rVV10, PBEsol, RPBE) (4 atoms): 81 s on 16 vCPUs (AMD EPYC).", "r²SCAN single point in VASP, with Bader's charges by critic2 (105 atoms): 101 s on 32 vCPUs (AMD EPYC).", "single points in VASP (r²SCAN, HSE06), 2 runs (101 to 105 atoms): 531 to 609 s each on 32 vCPUs (AMD EPYC).", "single points of a free atom or molecule in VASP, in several spin states (r²SCAN, HSE06) (4 atoms): 63 s on 16 vCPUs (AMD EPYC)."]}